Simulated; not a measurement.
{"formula": "Dy3Ga5O12", "space_group": "Ia-3d", "property": "permittivity and refractive index", "units": {}, "notes": ["The starting structure is a measured one from the Crystallography Open Database, with 80 atoms in the primitive cell.", "Our PAW files hold the 4f electrons of Dy in the core, as those of a trivalent ion, so its 4f moments and levels are left out unless a method treats that shell by name.", "A method without structure_from relaxed the crystal itself. Its time sums all of its runs on this crystal, with any search of magnetic orders. A method with structure_from starts from that ground state, whose runs its time leaves out, and so does one with relaxed_again_from, which then relaxes the crystal by its own method. Runs on elements and free atoms, which many crystals share, are mostly left out too. Machines differ, so like runs' times can differ severalfold. K-points are counted before symmetry."], "notes_on_several_methods": [{"methods": ["B3LYP", "HSE06, on the structure from HSE06", "HSEsol", "PBE0", "r²SCAN0", "r²SCANh"], "note": "The force constants come from a coarser k-mesh than usual, and are corrected by the change that r²SCAN shows between the two."}], "calculated": {"the local density approximation": [{"method": "LDA", "program": "dft", "structure_from": "LDA", "calculation": "the dielectric response", "qualified_as": {"refractive index": "of the electrons alone, at long wavelengths", "birefringence": "of the electrons alone, at long wavelengths; in size"}, "values": {"static permittivity": 12.6, "electronic permittivity": 4.17, "refractive index": 2.04, "birefringence": 0.0}, "vCPU_hours": 17, "longest_run": "LDA DFPT Γ-point phonons, permittivity and Born charges with their ground state (80 atoms, 3×3×3 k-mesh, 4×4×4 k-mesh for the field's response in a reduced basis): 31 min on 32 vCPUs (Intel Xeon)"}], "GGAs": [{"method": "BLYP", "program": "dft", "structure_from": "BLYP", "calculation": "the dielectric response", "qualified_as": {"refractive index": "of the electrons alone, at long wavelengths", "birefringence": "of the electrons alone, at long wavelengths; in size"}, "values": {"static permittivity": 15.2, "electronic permittivity": 4.14, "refractive index": 2.04, "birefringence": 0.0}, "vCPU_hours": 12, "longest_run": "BLYP DFPT Γ-point phonons, permittivity and Born charges with their ground state (80 atoms, 3×3×3 k-mesh, 4×4×4 k-mesh for the field's response in a reduced basis): 22 min on 32 vCPUs (AMD EPYC)"}, {"method": "PBE", "program": "dft", "structure_from": "PBE", "calculation": "the dielectric response", "qualified_as": {"refractive index": "of the electrons alone, at long wavelengths", "birefringence": "of the electrons alone, at long wavelengths; in size"}, "values": {"static permittivity": 14.4, "electronic permittivity": 4.19, "refractive index": 2.05, "birefringence": 0.0}, "vCPU_hours": 20, "longest_run": "PBE DFPT Γ-point phonons, permittivity and Born charges with their ground state (80 atoms, 3×3×3 k-mesh, 4×4×4 k-mesh for the field's response in a reduced basis): 37 min on 32 vCPUs (AMD EPYC)"}, {"method": "PBEsol", "program": "dft", "structure_from": "PBEsol", "calculation": "the dielectric response", "qualified_as": {"refractive index": "of the electrons alone, at long wavelengths", "birefringence": "of the electrons alone, at long wavelengths; in size"}, "values": {"static permittivity": 13.3, "electronic permittivity": 4.21, "refractive index": 2.05, "birefringence": 0.0}, "vCPU_hours": 11, "longest_run": "PBEsol DFPT Γ-point phonons, permittivity and Born charges with their ground state (80 atoms, 3×3×3 k-mesh, 4×4×4 k-mesh for the field's response in a reduced basis): 20 min on 32 vCPUs (AMD EPYC)"}, {"method": "revPBE", "program": "dft", "structure_from": "revPBE", "calculation": "the dielectric response", "qualified_as": {"refractive index": "of the electrons alone, at long wavelengths", "birefringence": "of the electrons alone, at long wavelengths; in size"}, "values": {"static permittivity": 15.3, "electronic permittivity": 4.18, "refractive index": 2.05, "birefringence": 0.0}, "vCPU_hours": 11, "longest_run": "revPBE DFPT Γ-point phonons, permittivity and Born charges with their ground state (80 atoms, 3×3×3 k-mesh, 4×4×4 k-mesh for the field's response in a reduced basis): 21 min on 32 vCPUs (AMD EPYC)"}, {"method": "RPBE", "program": "dft", "structure_from": "RPBE", "calculation": "the dielectric response", "qualified_as": {"refractive index": "of the electrons alone, at long wavelengths", "birefringence": "of the electrons alone, at long wavelengths; in size"}, "values": {"static permittivity": 15.7, "electronic permittivity": 4.18, "refractive index": 2.04, "birefringence": 0.0}, "vCPU_hours": 12, "longest_run": "RPBE DFPT Γ-point phonons, permittivity and Born charges with their ground state (80 atoms, 3×3×3 k-mesh, 4×4×4 k-mesh for the field's response in a reduced basis): 22 min on 32 vCPUs (AMD EPYC)"}], "GGAs with dispersion forces": [{"method": "PBE+D3", "program": "dft", "structure_from": "PBE+D3", "calculation": "the dielectric response", "qualified_as": {"refractive index": "of the electrons alone, at long wavelengths", "birefringence": "of the electrons alone, at long wavelengths; in size"}, "values": {"static permittivity": 13.6, "electronic permittivity": 4.17, "refractive index": 2.04, "birefringence": 0.0}, "vCPU_hours": 12, "longest_run": "PBE+D3 DFPT Γ-point phonons, permittivity and Born charges with their ground state (80 atoms, 3×3×3 k-mesh, 4×4×4 k-mesh for the field's response in a reduced basis): 22 min on 32 vCPUs (AMD EPYC)"}, {"method": "revPBE+D3", "program": "dft", "structure_from": "revPBE+D3", "calculation": "the dielectric response", "qualified_as": {"refractive index": "of the electrons alone, at long wavelengths", "birefringence": "of the electrons alone, at long wavelengths; in size"}, "values": {"static permittivity": 13.5, "electronic permittivity": 4.15, "refractive index": 2.04, "birefringence": 0.0}, "vCPU_hours": 7.7, "longest_run": "revPBE+D3 DFPT Γ-point phonons, permittivity and Born charges with their ground state (80 atoms, 3×3×3 k-mesh, 4×4×4 k-mesh for the field's response in a reduced basis): 14 min on 32 vCPUs (AMD EPYC)"}], "meta-GGAs": [{"method": "r²SCAN", "program": "dft", "structure_from": "r²SCAN", "calculation": "the dielectric response", "qualified_as": {"refractive index": "of the electrons alone, at long wavelengths", "birefringence": "of the electrons alone, at long wavelengths; in size"}, "values": {"static permittivity": 12.6, "electronic permittivity": 3.85, "refractive index": 1.96, "birefringence": 0.0}, "vCPU_hours": 27, "longest_run": "r²SCAN DFPT Γ-point phonons, permittivity and Born charges with their ground state (80 atoms, 3×3×3 k-mesh): 1.7 h on 16 vCPUs (Intel Xeon)"}, {"method": "r²SCAN", "program": "dft", "structure_from": "r²SCAN+rVV10", "calculation": "the dielectric response", "qualified_as": {"refractive index": "of the electrons alone, at long wavelengths", "birefringence": "of the electrons alone, at long wavelengths; in size"}, "values": {"electronic permittivity": 3.85, "refractive index": 1.96, "birefringence": 0.0}, "vCPU_hours": 7.6, "longest_run": "r²SCAN+rVV10 finite-difference Γ-point phonons with their ground state (80 atoms, 3×3×3 k-mesh): 25 min on 16 vCPUs (AMD EPYC)", "time_is_shared_with": ["r²SCAN+rVV10"]}, {"method": "r²SCAN", "program": "dft", "structure_from": "r²SCAN+D4", "calculation": "the dielectric response", "qualified_as": {"refractive index": "of the electrons alone, at long wavelengths", "birefringence": "of the electrons alone, at long wavelengths; in size"}, "values": {"electronic permittivity": 3.85, "refractive index": 1.96, "birefringence": 0.0}, "vCPU_hours": 4.2, "longest_run": "r²SCAN DFPT permittivity and Born charges with their ground state (80 atoms, 3×3×3 k-mesh): 7.8 min on 16 vCPUs (Intel Xeon)", "time_is_shared_with": ["r²SCAN+D4"]}, {"method": "r²SCAN+D3", "program": "dft", "structure_from": "r²SCAN+D3", "calculation": "the dielectric response", "qualified_as": {"refractive index": "of the electrons alone, at long wavelengths", "birefringence": "of the electrons alone, at long wavelengths; in size"}, "values": {"static permittivity": 12.3, "electronic permittivity": 3.85, "refractive index": 1.96, "birefringence": 0.0}, "vCPU_hours": 20, "longest_run": "r²SCAN+D3 DFPT Γ-point phonons, permittivity and Born charges with their ground state (80 atoms, 3×3×3 k-mesh): 76 min on 16 vCPUs (AMD EPYC)"}, {"method": "r²SCAN+D4", "program": "dft", "structure_from": "r²SCAN+D4", "calculation": "the dielectric response", "values": {"static permittivity": 12.4}, "vCPU_hours": 4.2, "longest_run": "r²SCAN DFPT permittivity and Born charges with their ground state (80 atoms, 3×3×3 k-mesh): 7.8 min on 16 vCPUs (Intel Xeon)", "time_is_shared_with": ["r²SCAN"]}, {"method": "r²SCAN+rVV10", "program": "dft", "structure_from": "r²SCAN+rVV10", "calculation": "the dielectric response", "values": {"static permittivity": 12.3}, "vCPU_hours": 7.6, "longest_run": "r²SCAN+rVV10 finite-difference Γ-point phonons with their ground state (80 atoms, 3×3×3 k-mesh): 25 min on 16 vCPUs (AMD EPYC)", "time_is_shared_with": ["r²SCAN"]}], "hybrid functionals": [{"method": "B3LYP", "program": "dft", "structure_from": "B3LYP", "calculation": "the dielectric response", "qualified_as": {"refractive index": "of the electrons alone, at long wavelengths", "birefringence": "of the electrons alone, at long wavelengths; in size"}, "values": {"static permittivity": 13.4, "electronic permittivity": 3.68, "refractive index": 1.92, "birefringence": 0.0}, "vCPU_hours": 145, "longest_run": "B3LYP DFPT Γ-point phonons with their ground state (80 atoms, 2×2×2 k-mesh): 3.6 h on 32 vCPUs (AMD EPYC)"}, {"method": "HSE06", "program": "dft", "structure_from": "HSE06", "calculation": "the dielectric response", "qualified_as": {"refractive index": "of the electrons alone, at long wavelengths", "birefringence": "of the electrons alone, at long wavelengths; in size"}, "values": {"static permittivity": 12.7, "electronic permittivity": 3.67, "refractive index": 1.92, "birefringence": 0.0}, "vCPU_hours": 358, "longest_run": "HSE06 DFPT Γ-point phonons with their ground state (80 atoms, 2×2×2 k-mesh): 9.9 h on 32 vCPUs (Intel Xeon)"}, {"method": "HSE06", "program": "The DFT code and perhaps", "structure_from": "HSE06+D3", "calculation": "the dielectric response", "qualified_as": {"refractive index": "of the electrons alone, at long wavelengths", "birefringence": "of the electrons alone, at long wavelengths; in size"}, "values": {"electronic permittivity": 3.67, "refractive index": 1.92, "birefringence": 0.0}, "vCPU_hours": 328, "longest_run": "HSE06+D3 DFPT Γ-point phonons with their ground state, unfinished (80 atoms, 2×2×2 k-mesh): 10 h on 32 vCPUs (Intel Xeon)"}, {"method": "HSEsol", "program": "dft", "structure_from": "HSEsol", "calculation": "the dielectric response", "qualified_as": {"refractive index": "of the electrons alone, at long wavelengths", "birefringence": "of the electrons alone, at long wavelengths; in size"}, "values": {"static permittivity": 12.1, "electronic permittivity": 3.7, "refractive index": 1.92, "birefringence": 0.0}, "vCPU_hours": 143, "longest_run": "HSEsol DFPT Γ-point phonons with their ground state (80 atoms, 2×2×2 k-mesh): 3.7 h on 32 vCPUs (AMD EPYC)"}, {"method": "PBE0", "program": "dft", "structure_from": "PBE0", "calculation": "the dielectric response", "qualified_as": {"refractive index": "of the electrons alone, at long wavelengths", "birefringence": "of the electrons alone, at long wavelengths; in size"}, "values": {"static permittivity": 12.6, "electronic permittivity": 3.66, "refractive index": 1.91, "birefringence": 0.0}, "vCPU_hours": 162, "longest_run": "PBE0 DFPT Γ-point phonons with their ground state (80 atoms, 2×2×2 k-mesh): 4.1 h on 32 vCPUs (AMD EPYC)"}, {"method": "r²SCAN0", "program": "dft", "structure_from": "r²SCAN0", "calculation": "the dielectric response", "qualified_as": {"refractive index": "of the electrons alone, at long wavelengths", "birefringence": "of the electrons alone, at long wavelengths; in size"}, "values": {"static permittivity": 11.7, "electronic permittivity": 3.52, "refractive index": 1.88, "birefringence": 0.0}, "vCPU_hours": 191, "longest_run": "r²SCAN0 DFPT Γ-point phonons with their ground state (80 atoms, 2×2×2 k-mesh): 5.2 h on 32 vCPUs (AMD EPYC)"}, {"method": "r²SCANh", "program": "dft", "structure_from": "r²SCANh", "calculation": "the dielectric response", "qualified_as": {"refractive index": "of the electrons alone, at long wavelengths", "birefringence": "of the electrons alone, at long wavelengths; in size"}, "values": {"static permittivity": 12.2, "electronic permittivity": 3.7, "refractive index": 1.92, "birefringence": 0.0}, "vCPU_hours": 294, "longest_run": "r²SCANh DFPT Γ-point phonons with their ground state (80 atoms, 2×2×2 k-mesh): 8.4 h on 32 vCPUs (Intel Xeon)"}]}}